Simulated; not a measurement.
{"formula": "RbGeBr3", "space_group": "Pna2_1", "property": "effective masses", "method": {"name": "r²SCAN+rVV10 without spin–orbit coupling or phonons, as the bare bands' conductivity masses, averaged over each edge's carriers at 300 K", "program": "The DFT code and BoltzTraP2 26.3.1", "known_error": "In our tests against HSE06 with spin–orbit coupling, r²SCAN's mean masses were 8% off for the electrons of 12 semiconductors and 13% off for the holes of nine, which were mostly too light."}, "notes": ["A carrier's mass is the harmonic mean over directions.", "The distance to the next band is the least at one k-point, among the states within 0.1 eV of the edge.", "The remaining notes are on the crystal's structure and ground state.", "The gap of a halide in r²SCAN+rVV10 is typically 25 to 35% too narrow, by our tests."], "structure": {"cell": {"a": 8.187, "b": 7.407, "c": 11.17}, "sites": [["Rb", "4a", 0.0911, 0.0395, 0], ["Ge", "4a", 0.0338, 0.5184, 0.2303], ["Br", "4a", 0.0065, 0.5799, 0.0082], ["Br", "4a", 0.1816, 0.8089, 0.2832], ["Br", "4a", 0.2051, 0.8307, 0.7104]], "relaxed_in": "r²SCAN+rVV10", "starting_structure": "a measured one from the Crystallography Open Database"}, "values": {"electron_mass_mₑ": 0.46, "electron_masses_by_direction_mₑ": {"along c": 0.2, "along a": 1.1, "along b": 1.7}, "electron_density_of_states_mass_mₑ": 0.94, "effective_density_of_conduction_states_at_300_K_per_cm3": 2.3e+19, "conduction_bottom_at": "Γ", "distance_to_the_next_conduction_band_eV": 0.0, "hole_mass_mₑ": 0.35, "hole_masses_by_direction_mₑ": {"along c": 0.3, "along a": 0.36, "along b": 0.39}, "hole_density_of_states_mass_mₑ": 0.33, "effective_density_of_valence_states_at_300_K_per_cm3": 4.8e+18, "valence_top_at": "Γ", "distance_to_the_next_valence_band_eV": 0.57}, "ground_state": {"method": "r²SCAN+rVV10", "program": "dft", "energy_above_hull_meV_per_atom": 0, "magnetic_order": "none"}, "run_times": {"this_property": ["r²SCAN+rVV10 single point with band energies, 6 runs (20 atoms, 18 k-points): from 14 s (bands at 24 k-points) to 79 s (bands at 320 k-points) on 16 vCPUs (AMD EPYC), summing to 5.4 min.", "BoltzTraP2, band interpolation and Boltzmann transport (20 atoms, 5 bands, 640 irreducible k-points): 12 s on 4 vCPUs (AMD EPYC).", "Together these used 88 vCPU-minutes."]}}